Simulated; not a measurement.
{"formula": "Ti4Co5Ni", "space_group": "P4/mmm", "property": "orbital make-up of the electronic states", "method": {"name": "r²SCAN, with Löwdin's projections of the states", "program": "our DFT code", "known_error": "In our tests on 61 crystals, our DFT code and VASP agreed within 0.05 eV on a centre and 1 point on a share nine times in ten, but another choice of orbitals often changes a share by 10 to 60% of itself, and typically moves a centre by 0.1 eV, or by 0.3 for an early metal's d and 0.7 for a metal's p."}, "notes": ["Our DFT code projects the states on free atoms' orbitals, made orthogonal by Löwdin's method, and our own script averages over energy, so counts and shares are approximate.", "A shell's centre is the mean energy of the middle 80% of its filled states, over all its element's atoms, and its marks are the means around their 10% and 90% points. Its count includes its share of the bonds, so a formally empty shell has one too.", "Energies are from the Fermi level, and states are counted down to −12 eV, or −17 for Ti 3d. A shell may have gaps between its marks, so its centre is a mean and needn't be a level. Weight in a distant band can pull a mark far out, and the centre too.", "Densities of states are of both spins, and are converged to about 5%, except beside narrow peaks and in dips. Those at the Fermi level are averaged over about 0.1 eV, so beside a steep edge they take in its tail.", "The rest of the states lies in shells that aren't named, such as most elements' outer s, or in no orbital, as between the atoms. Most metals' empty p shells aren't projected on, so their neighbours' counts and shares take in part of that weight.", "The remaining notes are on the crystal's structure and ground state.", "r²SCAN puts the magnetic metals Cr, Fe and Co too low in energy beside many of their compounds, so one that has been made can seem unstable, most of all where that element is among its competing phases.", "r²SCAN can give a metal moments that are too large, or that the real one lacks, and can choose the wrong order."], "caution": "The crystal's structure or ground state is in some doubt; see the notes after the results.", "values": {"filled_shells": {"Ti 3d": {"electrons_per_atom": 3.0, "centre_eV": -2.33, "lower_mark_eV": -4.2, "upper_mark_eV": -0.6}, "Co 3d": {"electrons_per_atom": 7.8, "centre_eV": -2.57, "lower_mark_eV": -4.1, "upper_mark_eV": -1.2}, "Ni 3d": {"electrons_per_atom": 8.8, "centre_eV": -2.35, "lower_mark_eV": -4.1, "upper_mark_eV": -0.7}}, "states_at_the_fermi_level_per_eV_per_atom": 0.51, "mean_states_per_eV_per_atom_in_ranges_from_the_fermi_level": {"−1.5 to 0 eV": 0.91, "−0.3 to 0 eV": 0.5, "0 to 0.3 eV": 0.7, "0 to 1.5 eV": 1.15}, "shares_at_the_fermi_level_percent": {"Ti 3d": 40, "Co 3d": 25, "Ni 3d": 20, "the rest": 14}, "states_at_the_fermi_level_per_eV_per_atom_of_its_element": {"Ti 3d": 0.52, "Co 3d": 0.26, "Ni 3d": 1.03}}, "structure": {"cell": {"a": 2.989, "c": 14.341}, "sites": [["Ti", "2g", 0, 0, 0.1046], ["Ti", "2g", 0, 0, 0.314], ["Co", "1c", 0.5, 0.5, 0], ["Co", "2h", 0.5, 0.5, 0.2081], ["Co", "2h", 0.5, 0.5, 0.4095], ["Ni", "1b", 0, 0, 0.5]], "relaxed_in": "r²SCAN", "starting_structure": "a calculated one from the Materials Project"}, "ground_state": {"method": "r²SCAN", "program": "our DFT code", "energy_above_hull_meV_per_atom": 61, "magnetic_order": "ferrimagnetic", "kind_of_order_is_decided_in_this_method": false}, "notes_on_the_results": {"notes": ["Within 1.5 eV of the Fermi level the density of states, per eV and atom and averaged over about 0.1 eV, is highest (2.30) at +1.25 eV. Within 1.5 eV of the Fermi level it is lowest (0.48) at −0.10 eV.", "The remaining notes are on the crystal's structure and ground state.", "The magnetic order is undecided, since the lowest states are too close to rank with confidence.", "In its magnetic order, a distortion shifts atoms by up to 0.03 Å, which is averaged out in the structure that is given."]}, "run_times": {"this_property": ["Our DFT code, r²SCAN single point with density of states (10 atoms, 432 k-points, 2,420-point k-mesh for the density of states, spin-polarised): 72 s on 16 vCPUs (AMD EPYC)."]}}